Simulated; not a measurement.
{"formula": "Y2Ni4PdAs3", "space_group": "P-4m2", "property": "electric field gradients and quadrupole couplings", "method": {"name": "r²SCAN", "program": "our DFT code", "known_error": "In our tests on 74 crystals, 83 quadrupole couplings of various elements lay typically 10% from the measured ones, and within 25% four times in five, though small ones can be far off."}, "notes": ["The gradients are for atoms at rest. Vzz is the tensor's principal value of largest size. A coupling is the size of eQVzz/h, for the isotope's tabulated quadrupole moment Q (Stone, IAEA, INDC(NDS)-0833, 2021). A site's number counts its element's sites in the structure's order."], "caution": "Some of these results are doubtful; see the notes after them.", "values": {"sites": {"Y": {"Vzz_1e21_V_per_m2": -1.35, "asymmetry": 0.12}, "Ni1": {"Vzz_1e21_V_per_m2": 0.68, "asymmetry": 0.0, "isotope": "61Ni", "quadrupole_coupling_size_MHz": 2.67, "highest_NQR_line_MHz": 1.33}, "Ni2": {"Vzz_1e21_V_per_m2": 1.6, "asymmetry": 0.0, "isotope": "61Ni", "quadrupole_coupling_size_MHz": 6.26, "highest_NQR_line_MHz": 3.13}, "Ni3": {"Vzz_1e21_V_per_m2": 1.64, "asymmetry": 0.71, "isotope": "61Ni", "quadrupole_coupling_size_MHz": 6.41, "highest_NQR_line_MHz": 3.46}, "Pd": {"Vzz_1e21_V_per_m2": null}, "As1": {"Vzz_1e21_V_per_m2": -2.13, "asymmetry": 0.0, "Vzz_axis": "along c", "isotope": "75As", "quadrupole_coupling_size_MHz": 16.0, "highest_NQR_line_MHz": 7.99}, "As2": {"Vzz_1e21_V_per_m2": -1.02, "asymmetry": 0.4, "Vzz_axis": "along c (towards a neighbouring Ni)", "isotope": "75As", "quadrupole_coupling_size_MHz": 7.67, "highest_NQR_line_MHz": 3.93}}}, "structure": {"cell": {"a": 4.023, "c": 9.76}, "sites": [["Y", "2g", 0, 0.5, 0.2469], ["Ni", "1a", 0, 0, 0], ["Ni", "1b", 0.5, 0.5, 0], ["Ni", "2g", 0, 0.5, 0.6383], ["Pd", "1c", 0.5, 0.5, 0.5], ["As", "1d", 0, 0, 0.5], ["As", "2g", 0, 0.5, 0.87]], "relaxed_in": "r²SCAN", "starting_structure": "a calculated one from the Alexandria database"}, "ground_state": {"method": "r²SCAN", "program": "our DFT code", "energy_above_hull_meV_per_atom": 60, "magnetic_order": "none"}, "notes_on_the_results": {"notes": ["In 10²¹ V/m², Vzz comes out as +3.99 (asymmetry 0.00) at Pd. That isn't given as a value, since it's what is left of large parts that cancel, on which our codes have disagreed.", "By Löwdin's projections, As1's p orbital along the axis of Vzz holds 1.29 electrons, and the two across it 1.29 each on average; As2's p orbital along the axis of Vzz holds 1.30 electrons, and the two across it 1.33 each on average. These counts move charge from anions to cations, so they compare only between sites with like neighbours, and to about 0.03 electron. In our tests an imbalance of under 0.2 electron followed the gradient poorly.", "The gradient at Ni1, Ni2 and Ni3 is less sure than the known error says. In our repeats of gradients over 0.3 × 10²¹ V/m² that passed our other checks, our DFT code's and VASP's sizes differed by over a quarter at 17 of 48 sites of Ni and 12 of 44 of Ir, against 4% of all others.", "At Y, Ni1, Ni2 and Ni3, a coarser mesh of k-points may change the gradient by up to a quarter, or by 0.04 × 10²¹ V/m² where it is small."]}, "run_times": {"this_property": ["Our DFT code, r²SCAN single point with electric field gradients (10 atoms, 2,400 k-points): 52 s on 16 vCPUs (Intel Xeon).", "Our DFT code, r²SCAN single point with electric field gradients (10 atoms, 1,152 k-points): 1.7 min on 4 vCPUs (Intel Xeon).", "Our DFT code, r²SCAN single point (10 atoms, 576 k-points): 65 s on 4 vCPUs (Intel Xeon).", "Together these used 25 vCPU-minutes."]}}